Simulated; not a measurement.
{"fragment": "H", "formula": "H", "covered_by": "CO*, 6 in the cell, or 5.9 a nm²", "face": "Ru(0001)", "about": "Part of a network of reactions for the thermal atomic layer deposition of Ru on itself. The slab was cut from the crystal at rev-vdW-DF2's lattice (a = 2.711, c = 4.276 Å), and is 6.4 Å thick, with its lowest 50% of atoms held. In rev-vdW-DF2's tests of this slab with Cl, CO and an adatom, a finer k-mesh than the energies' moved an energy of adsorption by up to 0.01 eV (0.5%), a wider cell (where the site was the same) by 0.01 eV (0.6%), and more held layers by 0.07 eV (3.3%), where the percentages are of those energies' mean size.", "method": "Plane-wave PAW DFT in our DFT code. rev-vdW-DF2 made the structures and vibrations, from starts that learned potentials proposed, and r²SCAN+rVV10, optB88-vdW and RPBE are single points on those structures. optB88-vdW is close kin to rev-vdW-DF2, so their agreement shows little. RPBE has no dispersion, so it binds large fragments too weakly, to the slab and to each other. A star marks what is adsorbed. Energies are electronic, with no zero-point energy unless they say so. PET-MAD ran with D3 dispersion. The slab is Ru64, with its lowest 32 atoms held, in a cell of 1.02 nm² by 22.5 Å, with a dipole correction. Its k-mesh is 2×2 shifted for structures and 3×3 shifted for energies, which are extrapolated from a Gaussian smearing of 0.2 eV. Each energy had a search for lower electronic states. rev-vdW-DF2's also tested for a magnet, and the other methods have spin only where it found one. In a bond or a structure the slab's atoms are marked (s) and the layer's (l), and z is from the slab's highest atom under the layer alone. Atoms count as bonded within 1.22 times the sum of their covalent radii plus 0.1 Å, and hollows of different stacking aren't told apart. Wavenumbers are with the slab held still, so by the reduced mass the stretch of a bond to one of its atoms is too low, by up to about half where that atom is much the lighter. The layer is held still too, so the stretch of a heavy atom's bond to one of its light atoms can be several times too low. The layer's copies are spectators, and whatever the equation names is added to them. Every structure has that same count, which stay whole on the slab but are arranged anew, and its energy is taken against the layer alone, as its own search arranged it, which needn't be the lowest way. What is added can squeeze the spectators into the rest of a small cell, which can cost more than on a wide face at this coverage. Only a metal atom that is added, bare or in a complex, may bond to spectators, and not if one of its ligands is their like. Any other bond to one counts as another species, and so as another step. Whether such a layer would form, or last at a process's temperature, isn't tested here.", "the_layer_alone_in_rev-vdW-DF2": {"copies_by_their_bonds": {"C to 1 Ru": 6}}, "known_errors": ["Against 9 binding energies of H, O and small molecules on Ru, Rh and Ir, derived from measurements, the mean absolute error was 0.33 eV (29% of the mean size) in rev-vdW-DF2, 0.49 (43%) in r²SCAN+rVV10, 0.33 (29%) in optB88-vdW and 0.29 (25%) in RPBE. In rev-vdW-DF2, all of them were too strong. RPBE's error is mostly that of NH₃ and two alkanes, which it binds too weakly or not at all. In rev-vdW-DF2, 7 differences between them of over 0.2 eV (0.61 on average) were 25% off, and 100% had the right sign. So rev-vdW-DF2 missed our pass mark (0.2 eV and 25%, with differences under 50% off and 85% right in sign). Trends between faces are barely tested. No measured case had a halogen, a precursor or a large ligand, or was on Mo or a compound.", "That check is of clean faces. Among spectators only two values were checked, water's binding among O on Ru and CO's barrier to burning among O on Rh (with 0.44 of a layer, against the measured 0.5), and the mean absolute error was 0.18 eV (20% of the mean size) in rev-vdW-DF2, 0.33 (37%) in r²SCAN+rVV10, 0.18 (21%) in optB88-vdW and 0.27 (30%) in RPBE. These are too few for a pass.", "A lower arrangement may exist. A fragment that is no step's reactant has seldom had such a start.", "Of 161 random states and tops on covered faces, a search twice as long from another seed found one lower by over 0.1 eV for 29 (18%), by 1.12 eV at most, and only a higher one for 25. It found one for 1 of the 2 that had none.", "In 14 random cases with no spin in the narrower cells, VASP's r²SCAN+rVV10 gave the saddles' heights over their two ends within 0.008 eV of this program's on average (1.0% of their mean size), and 0.04 eV at worst."], "search": "The learned potential PET-MAD relaxed 72 starts, and then 32 changes to the lowest. Some were set aside, as it bonded to a spectator (5 starts). Another learned potential relaxed the lowest again. DFT relaxed 4 of the proposed structures.", "reaction": "0.5 H2(g) → H*", "its_energy_eV": {"covered": {"rev-vdW-DF2": -0.61, "r²SCAN+rVV10": -0.67, "optB88-vdW": -0.49, "RPBE": -0.34, "range": "0.33 eV, 63% of their mean size (0.18 eV without RPBE)", "signs": "agree"}, "clean": {"rev-vdW-DF2": -0.62, "r²SCAN+rVV10": -0.73, "optB88-vdW": -0.56, "RPBE": -0.47}}, "rise_from_the_clean_face_eV": {"rev-vdW-DF2": 0.01, "r²SCAN+rVV10": 0.06, "optB88-vdW": 0.06, "RPBE": 0.13, "range": "0.12 eV, of values near zero (0.05 eV without RPBE)", "signs": "too near zero to tell"}, "in_rev-vdW-DF2": {"bonded": "H to 3 Ru", "bonded_on_the_clean_face": "H to 3 Ru", "bonds_to_the_slab_Å": {"H1–Ru(s)": [1.89, 1.9, 1.92]}, "bader_charge_e": -0.24, "work_function_eV": {"the_layer_alone": 6.17, "with_it": 6.25}, "wavenumbers_cm-1": "738 787 1141", "to_the_nearest_spectators_Å": ["H1–C(l) 3.17", "H1–C(l) 3.41", "H1–C(l) 4.12"], "structure_Å": "H1 0.00 0.00 1.01; Ru(s) -1.36 0.78 -0.04; Ru(s) -0.02 -1.55 -0.11; Ru(s) 1.32 0.78 -0.11; C(l) -2.72 1.58 1.35; C(l) -2.78 -1.77 1.87; C(l) 1.05 -3.90 1.86"}, "run_times": ["a search for a fragment's layers with the learned potential PET-MAD (104 atoms): 2,716 s on 16 vCPUs (AMD EPYC).", "anneals by molecular dynamics, and relaxations with a learned potential, and not DFT (76 atoms): 101 s on one shared H100.", "relaxations with a learned potential, and not DFT, 2 runs (76 to 77 atoms): 2 s each on one shared H100.", "rev-vdW-DF2 relaxation of a slab in our DFT code, 8 runs (76 to 77 atoms): 64 to 260 s each on 16 vCPUs (AMD EPYC, Intel Xeon).", "rev-vdW-DF2 single point on a slab in our DFT code, with a search for lower electronic states, 3 runs (76 to 77 atoms): 46 to 448 s each on 16 vCPUs (AMD EPYC).", "a search for a fragment's poses with the learned potential PET-MAD (65 atoms): 41 s on 16 vCPUs (AMD EPYC).", "a search for a fragment's poses among spectators with the learned potential PET-MAD (77 atoms): 318 s on 16 vCPUs (Intel Xeon).", "r²SCAN+rVV10 single point on a slab in our DFT code, with a search for lower electronic states, 2 runs (76 to 77 atoms): 111 to 250 s each on 16 vCPUs (AMD EPYC, Intel Xeon).", "optB88-vdW single point on a slab in our DFT code, with a search for lower electronic states, 2 runs (76 to 77 atoms): 45 to 48 s each on 16 vCPUs (AMD EPYC).", "RPBE single point on a slab in our DFT code, with a search for lower electronic states, 2 runs (76 to 77 atoms): 41 to 44 s each on 16 vCPUs (AMD EPYC).", "rev-vdW-DF2 force constants of an adsorbate by finite differences in our DFT code (77 atoms): 162 s on 16 vCPUs (Intel Xeon)."]}